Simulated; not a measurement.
{"material": "amorphous Hf₀.₅Zr₀.₅O₁.₇₁N₀.₁₉ on Si", "family": "amorphous insulators on silicon, germanium and other cubic channels", "design": {"channel": "Si", "host": "Hf", "guest": "Zr", "share": 0.5, "nitrogen": 0.1}, "what": "one cell of amorphous Hf₀.₅Zr₀.₅O₁.₇₁N₀.₁₉", "formula": "Hf17Zr17N6O59", "method": "Quenched from the melt with the learned potential PET-MAD, which also gave the vibrations, and relaxed with its cell in r²SCAN (our DFT code). The gap with vibrations is from one snapshot, so its difference from the gap at rest is noisy. A gap is at Γ. It passes over one filled level for every 20 anions, and up to as many empty ones that are spread over fewer than ten atoms. The optical permittivity is from r²SCAN in VASP.", "check_against_measurements": {"summary": "This method failed its check, against internal photoemission from one group on 12 channels and photoemission from seven groups on silicon. Between channels, a change in the insulator's conduction edge over the channel's valence edge was 0.68 eV off (root mean square), where 0.5 was allowed and predicting no change gives 0.70. A change of insulator was 0.69 eV off for electrons, against 0.64, and 0.87 for holes, against 0.92. Without silica, both were about twice as far off as predicting no change. Against internal photoemission, the conduction edges of insulators other than silica lay 0.5 eV too low on silicon, on average, and 0.5 eV too high on germanium. Barriers for holes were 0.7 eV too high on average, and Al₂O₃'s and HfO₂'s on silicon 0.9 to 2.3 eV too high. Nine of the alloy channels weren't compared, SiGe among them. The channel's gap, which the barrier for electrons subtracts, is unchecked, as are the density, the permittivity and the bonds.", "properties": {}}, "caveats": ["By our own rule, a cell is partly crystallised if its cations' strongest Bragg peak is over half a perfect crystal's. Glassy ones have 0.15 to 0.4 of it, and some lie between.", "The hybrid's gaps of these glasses can miss those of real films by about 2 eV either way. Silica's is 9.9 eV against a measured 8.9 (Afanas'ev and Stesmans, 2000)."], "quench_ps": 14.1, "partly_crystallised": false, "density_g_cm3": 7.237, "optical_permittivity_zz": 4.676, "gap_ev": {"r2scan": 3.554, "hse06": 4.418, "dielectric_dependent_pbe0": 4.87, "dielectric_dependent_pbe0_with_vibrations": 4.64}, "cations": {"Hf": {"anions_around": 6.588, "median_bond_angstrom": 2.136}, "Zr": {"anions_around": 6.118, "median_bond_angstrom": 2.134}}, "largest_force_left_ev_angstrom": 0.047, "structure_from_learned_potential": {"lattice_angstrom": [[10.892, 0.0, 0.0], [0.0, 10.892, 0.0], [0.0, 0.0, 10.892]], "sites_fractional": [["O", 0.2974, 0.5456, 0.0768], ["Hf", 0.7287, 0.2927, 0.7682], ["Hf", 0.6482, 0.8241, 0.7047], ["Hf", 0.6899, 0.5352, 0.9438], ["O", 0.5229, 0.6046, 0.9239], ["O", 0.0669, 0.776, 0.0305], ["O", 0.3954, 0.7943, 0.4217], ["Hf", 0.0249, 0.8652, 0.195], ["Hf", 0.2248, 0.6875, 0.9721], ["Zr", 0.2995, 0.8452, 0.265], ["O", 0.7745, 0.0119, 0.5593], ["O", 0.9956, 0.1742, 0.6363], ["Hf", 0.1848, 0.9164, 0.7782], ["Zr", 0.4727, 0.5855, 0.1486], ["O", 0.2825, 0.1094, 0.8304], ["O", 0.4839, 0.2087, 0.2148], ["O", 0.093, 0.7572, 0.7968], ["O", 0.178, 0.9561, 0.1781], ["Zr", 0.7576, 0.5628, 0.6031], ["N", 0.5836, 0.6879, 0.2602], ["Zr", 0.5992, 0.051, 0.2487], ["Hf", 0.038, 0.5992, 0.3569], ["O", 0.0734, 0.5159, 0.6872], ["O", 0.8723, 0.8889, 0.088], ["N", 0.3539, 0.5626, 0.5734], ["O", 0.5588, 0.8805, 0.865], ["O", 0.9845, 0.9286, 0.6], ["O", 0.566, 0.6633, 0.6499], ["O", 0.1438, 0.7285, 0.2643], ["Hf", 0.7558, 0.3464, 0.3956], ["N", 0.4947, 0.0994, 0.9627], ["O", 0.0853, 0.695, 0.5008], ["Zr", 0.8782, 0.033, 0.7193], ["O", 0.8306, 0.1633, 0.8812], ["O", 0.4062, 0.5295, 0.3121], ["O", 0.0808, 0.3186, 0.9123], ["O", 0.6236, 0.9179, 0.0962], ["Hf", 0.5077, 0.2766, 0.0497], ["O", 0.1316, 0.4443, 0.4429], ["O", 0.3947, 0.2781, 0.4249], ["N", 0.7985, 0.8988, 0.8263], ["O", 0.2961, 0.6105, 0.8157], ["Zr", 0.8562, 0.8648, 0.4644], ["O", 0.4358, 0.1148, 0.6234], ["O", 0.4905, 0.0481, 0.4064], ["O", 0.8266, 0.3983, 0.9423], ["Hf", 0.0872, 0.0526, 0.4925], ["O", 0.9926, 0.1935, 0.1433], ["O", 0.0675, 0.4651, 0.2084], ["Hf", 0.6149, 0.112, 0.5461], ["O", 0.7685, 0.6762, 0.0377], ["N", 0.6435, 0.1172, 0.7494], ["Zr", 0.3282, 0.1561, 0.3092], ["O", 0.2246, 0.2748, 0.1946], ["O", 0.7235, 0.9212, 0.3276], ["O", 0.2089, 0.0324, 0.6272], ["O", 0.5945, 0.4469, 0.0924], ["O", 0.8928, 0.499, 0.4736], ["O", 0.8969, 0.7333, 0.3025], ["Hf", 0.3752, 0.9496, 0.5435], ["O", 0.2543, 0.9904, 0.402], ["O", 0.095, 0.5464, 0.9685], ["O", 0.8521, 0.6191, 0.833], ["O", 0.1792, 0.3087, 0.6494], ["O", 0.4162, 0.9854, 0.1965], ["Zr", 0.496, 0.6302, 0.432], ["Zr", 0.1954, 0.6563, 0.6433], ["Zr", 0.3061, 0.3842, 0.5354], ["Zr", 0.4418, 0.9234, 0.0087], ["O", 0.8216, 0.3592, 0.2236], ["Hf", 0.4519, 0.1879, 0.7908], ["Zr", 0.8449, 0.2578, 0.0693], ["O", 0.926, 0.2703, 0.4258], ["Hf", 0.0498, 0.2977, 0.2811], ["O", 0.5866, 0.3156, 0.8837], ["Hf", 0.6788, 0.0337, 0.9256], ["O", 0.8808, 0.39, 0.7004], ["Hf", 0.0114, 0.3632, 0.568], ["O", 0.3495, 0.3245, 0.9761], ["O", 0.6987, 0.2843, 0.5796], ["Zr", 0.1301, 0.1916, 0.7861], ["N", 0.7846, 0.7421, 0.5859], ["O", 0.0424, 0.0274, 0.8291], ["O", 0.6643, 0.4839, 0.7564], ["O", 0.994, 0.9602, 0.36], ["O", 0.2942, 0.8211, 0.6556], ["O", 0.2889, 0.8643, 0.9173], ["Zr", 0.7272, 0.7832, 0.194], ["O", 0.5562, 0.9176, 0.5876], ["O", 0.4192, 0.3592, 0.7025], ["O", 0.3695, 0.7577, 0.1078], ["Zr", 0.4574, 0.5391, 0.7492], ["Zr", 0.9815, 0.484, 0.8429], ["Hf", 0.1959, 0.3973, 0.054], ["O", 0.1545, 0.2024, 0.4063], ["O", 0.6955, 0.1527, 0.0922], ["O", 0.6486, 0.5032, 0.4601], ["O", 0.6813, 0.1807, 0.3693], ["Zr", 0.905, 0.779, 0.9312]]}, "structure_after_r2scan": {"lattice_angstrom": [[10.864, 0.145, 0.103], [0.145, 10.98, 0.009], [0.103, 0.009, 10.801]], "sites_fractional": [["O", 0.2997, 0.5412, 0.0842], ["Hf", 0.7296, 0.2937, 0.7653], ["Hf", 0.6465, 0.8228, 0.7071], ["Hf", 0.6945, 0.5387, 0.944], ["O", 0.5249, 0.6049, 0.9288], ["O", 0.0684, 0.7759, 0.0291], ["O", 0.3979, 0.7969, 0.4249], ["Hf", 0.0246, 0.8657, 0.1923], ["Hf", 0.2297, 0.6851, 0.9805], ["Zr", 0.2982, 0.8435, 0.269], ["O", 0.7755, 0.0157, 0.5536], ["O", 0.9926, 0.1739, 0.6342], ["Hf", 0.1838, 0.9147, 0.783], ["Zr", 0.4767, 0.5853, 0.153], ["O", 0.2805, 0.106, 0.837], ["O", 0.4754, 0.2073, 0.2137], ["O", 0.0876, 0.7612, 0.7935], ["O", 0.1783, 0.9537, 0.1778], ["Zr", 0.7672, 0.5666, 0.606], ["N", 0.5872, 0.6874, 0.2608], ["Zr", 0.5941, 0.0507, 0.2491], ["Hf", 0.043, 0.5975, 0.3579], ["O", 0.0814, 0.5138, 0.6873], ["O", 0.8714, 0.8897, 0.0839], ["N", 0.3592, 0.5655, 0.5778], ["O", 0.5569, 0.8825, 0.8677], ["O", 0.9834, 0.928, 0.598], ["O", 0.5686, 0.6652, 0.6527], ["O", 0.1472, 0.7285, 0.2616], ["Hf", 0.7483, 0.3433, 0.3963], ["N", 0.4945, 0.1011, 0.9657], ["O", 0.0928, 0.6952, 0.4994], ["Zr", 0.875, 0.0337, 0.7173], ["O", 0.8299, 0.1617, 0.8801], ["O", 0.4149, 0.5304, 0.3197], ["O", 0.0834, 0.3201, 0.9089], ["O", 0.6213, 0.9184, 0.0972], ["Hf", 0.5101, 0.2785, 0.0518], ["O", 0.1407, 0.4456, 0.4438], ["O", 0.3791, 0.2716, 0.4235], ["N", 0.7976, 0.8981, 0.824], ["O", 0.2985, 0.6126, 0.8201], ["Zr", 0.8564, 0.8668, 0.4617], ["O", 0.4331, 0.1151, 0.6291], ["O", 0.488, 0.0479, 0.4091], ["O", 0.8276, 0.3976, 0.9398], ["Hf", 0.0848, 0.0502, 0.4928], ["O", 0.991, 0.186, 0.1326], ["O", 0.0642, 0.4632, 0.2085], ["Hf", 0.6131, 0.1122, 0.5474], ["O", 0.7732, 0.6771, 0.0362], ["N", 0.6463, 0.1176, 0.7485], ["Zr", 0.3171, 0.1544, 0.3041], ["O", 0.216, 0.2706, 0.1868], ["O", 0.7209, 0.9218, 0.3265], ["O", 0.2054, 0.0342, 0.6321], ["O", 0.5994, 0.4445, 0.0941], ["O", 0.9034, 0.5097, 0.4728], ["O", 0.8995, 0.737, 0.3011], ["Hf", 0.3752, 0.9533, 0.5462], ["O", 0.2525, 0.9902, 0.4047], ["O", 0.0977, 0.5483, 0.9662], ["O", 0.8521, 0.6187, 0.8268], ["O", 0.1807, 0.3016, 0.6449], ["O", 0.4123, 0.9857, 0.1988], ["Zr", 0.5028, 0.6336, 0.4369], ["Zr", 0.1968, 0.6594, 0.6453], ["Zr", 0.3088, 0.3876, 0.5388], ["Zr", 0.4367, 0.927, 0.0097], ["O", 0.8302, 0.3499, 0.2234], ["Hf", 0.4488, 0.1901, 0.7958], ["Zr", 0.8422, 0.2524, 0.0621], ["O", 0.9191, 0.2782, 0.429], ["Hf", 0.0338, 0.2944, 0.2706], ["O", 0.587, 0.3134, 0.8825], ["Hf", 0.6776, 0.0326, 0.9287], ["O", 0.8832, 0.3943, 0.6968], ["Hf", 0.0162, 0.3635, 0.5636], ["O", 0.3528, 0.3235, 0.9708], ["O", 0.6963, 0.2834, 0.5782], ["Zr", 0.1286, 0.1861, 0.7835], ["N", 0.7856, 0.7446, 0.5847], ["O", 0.0385, 0.0277, 0.8288], ["O", 0.6654, 0.4834, 0.7572], ["O", 0.9923, 0.962, 0.3581], ["O", 0.2941, 0.8223, 0.6574], ["O", 0.2882, 0.8599, 0.9209], ["Zr", 0.7291, 0.7843, 0.1932], ["O", 0.5569, 0.9194, 0.5909], ["O", 0.4202, 0.3607, 0.7041], ["O", 0.3723, 0.7558, 0.1106], ["Zr", 0.4603, 0.5385, 0.7506], ["Zr", 0.9859, 0.4819, 0.8421], ["Hf", 0.1972, 0.3978, 0.0509], ["O", 0.1373, 0.1977, 0.3969], ["O", 0.6923, 0.1529, 0.0936], ["O", 0.6551, 0.5051, 0.4647], ["O", 0.6731, 0.1839, 0.3665], ["Zr", 0.9079, 0.7782, 0.9256]]}, "run_times": ["r²SCAN and HSE06 on the channel's crystal in our DFT code (8 atoms): 26 s on 16 vCPUs (Intel Xeon).", "melt, quench and vibrations of the glass with PET-MAD, 6 runs (99 atoms): 913 to 2,389 s each on 4 vCPUs (AMD EPYC, Intel Xeon).", "r²SCAN relaxation of the glass in our DFT code, 6 runs (99 atoms): 178 to 610 s each on 16 vCPUs (Intel Xeon).", "levels of the glass in our DFT code, once with HSE06 and twice with dielectric-dependent PBE0, 6 runs (99 atoms): 324 to 1,142 s each on 16 vCPUs (AMD EPYC, Intel Xeon).", "melt and quench of the insulator on the channel with PET-MAD, 10 runs (214 atoms): 568 to 1,308 s each on 16 vCPUs (AMD EPYC, Intel Xeon).", "r²SCAN relaxation of the stack in our DFT code, 10 runs (214 atoms): 130 to 380 s each on 16 vCPUs (AMD EPYC, Intel Xeon)."]}